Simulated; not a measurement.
{"formula": "Sc3CuZn3", "space_group": "Imm2", "property": "electric field gradients and quadrupole couplings", "method": {"name": "r²SCAN", "program": "dft", "known_error": "In our tests on 74 crystals, none a known magnet or with a U, 83 quadrupole couplings lay typically 10% from the measured ones, but small ones can be far off, and in four salts with nearly degenerate d orbitals Fe's Mössbauer splittings were mostly 1.6 to 3 times too large."}, "notes": ["The gradients are for atoms at rest. Vzz is the tensor's principal value of largest size. A coupling is the size of eQVzz/h, for the isotope's tabulated quadrupole moment Q (Stone, IAEA, INDC(NDS)-0833, 2021). A site's number counts its element's sites in the structure's order.", "The gradients are those of the magnetic state, whose order, uneven filling of the orbitals or slight distortion can give a site a gradient or an asymmetry that the structure's symmetry forbids. Where it makes a site's atoms differ, the largest is given. An NQR line leaves out the hyperfine field of that order, which would split it."], "caution": "Some of these results are doubtful; see the notes after them.", "structure": {"cell": {"a": 3.264, "b": 4.262, "c": 18.035}, "sites": [["Sc", "2a", 0, 0, 0], ["Sc", "2a", 0, 0, 0.3882], ["Sc", "2b", 0, 0.5, 0.1861], ["Cu", "2b", 0, 0.5, 0.6237], ["Zn", "2a", 0, 0, 0.5505], ["Zn", "2a", 0, 0, 0.8322], ["Zn", "2b", 0, 0.5, 0.7569]], "relaxed_in": "r²SCAN", "starting_structure": "a calculated one from the Alexandria database"}, "values": {"sites": {"Sc1": {"Vzz_1e21_V_per_m2": -1.55, "asymmetry": 0.38, "isotope": "45Sc", "quadrupole_coupling_size_MHz": 8.24, "highest_NQR_line_MHz": 1.74}, "Sc2": {"Vzz_1e21_V_per_m2": -1.34, "asymmetry": 0.79, "isotope": "45Sc", "quadrupole_coupling_size_MHz": 7.11, "highest_NQR_line_MHz": 1.42}, "Sc3": {"Vzz_1e21_V_per_m2": 1.39, "asymmetry": 0.9, "isotope": "45Sc", "quadrupole_coupling_size_MHz": 7.42, "highest_NQR_line_MHz": 1.45}, "Cu": {"Vzz_1e21_V_per_m2": 6.76, "asymmetry": 0.05, "Vzz_axis": "along a", "isotope": "63Cu", "quadrupole_coupling_size_MHz": 35.9, "highest_NQR_line_MHz": 18.0}, "Zn1": {"Vzz_1e21_V_per_m2": 8.22, "asymmetry": 0.32, "isotope": "67Zn", "quadrupole_coupling_size_MHz": 24.3, "highest_NQR_line_MHz": 7.13}, "Zn2": {"Vzz_1e21_V_per_m2": 7.16, "asymmetry": 0.33, "isotope": "67Zn", "quadrupole_coupling_size_MHz": 21.1, "highest_NQR_line_MHz": 6.2}, "Zn3": {"Vzz_1e21_V_per_m2": 8.06, "asymmetry": 0.32, "isotope": "67Zn", "quadrupole_coupling_size_MHz": 23.8, "highest_NQR_line_MHz": 6.99}}}, "ground_state": {"method": "r²SCAN", "program": "dft", "energy_above_hull_meV_per_atom": 59, "magnetic_order": "ferromagnetic"}, "notes_on_the_results": {"notes": ["By Löwdin's projections, Cu's d orbitals hold 9.72 electrons, and dxy + dx²−y² − (dxz + dyz)/2 − dz² is −0.02, with z along the axis of Vzz. These counts move charge from anions to cations, so they compare only between sites with like neighbours, and to about 0.03 electron. A positive imbalance makes Vzz more positive, but uneven p orbitals, which aren't counted, often outweigh it.", "At Sc1, Sc2, Sc3, Zn1, Zn2 and Zn3, a coarser mesh of k-points may change the gradient by up to a quarter, or by 0.04 × 10²¹ V/m² where it is small.", "Where the asymmetry is near 1, Vzz's sign and axis say little.", "The remaining notes are on the crystal's structure and ground state.", "DFT often gives a metal weak moments that the real one lacks, so this one's may not be real."]}, "run_times": {"this_property": ["r²SCAN single point with electric field gradients, 2 runs (7 atoms, spin-polarised): 64 s (1,620 k-points) and 2.4 min (3,125 k-points) on 16 vCPUs (AMD EPYC).", "r²SCAN single point (7 atoms, 720 k-points, spin-polarised): 64 s on 16 vCPUs (AMD EPYC).", "Together these used 72 vCPU-minutes."]}}